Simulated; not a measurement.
{"film": "amorphous In–Ga oxide (In:Ga = 1:2)", "defect": "one added O", "series": "Added O atoms in amorphous In–Ga oxide (In:Ga = 1:2), from site to site", "method": "Plane-wave PAW DFT in our DFT code, at the one k-point (¼, ¼, ¼) and at the film's own fixed lattice. r²SCAN found the structures, with the middle of a smooth cutoff at 330 eV in the searches and then at 540 eV. HSE06, DD-PBE0 and HISS are single points at those structures, at 510 eV. DD-PBE0 has 1/ε∞ = 0.284 of exact exchange, by the film's calculated ε∞, and HISS is a double range-separated hybrid. An even number of electrons was relaxed without spin, and then tested for a lower magnetic state in r²SCAN, but in the hybrids only at a peroxide's saddles with a narrow gap. \"HSE06, relaxed\" is no single point, but has each structure converged again in HSE06. At each charge DFT relaxed starting structures about the site. Where a first round of those gave a form of the wanted sort, with an even number of electrons, a learned potential proposed more. The lowest form of that sort was taken, which needn't be the lowest in the cell. Where hops were searched, it then settled, step by step, into any lower minimum that it reaches with its charge kept, either over less than 0.2 eV or, if that minimum is no hop away, by a way no higher than its lowest hop. The film wasn't annealed about it. At −2 the added O is an oxide ion like the rest, and is taken to be the one that is left over when all O are matched to the perfect film's sites by the least movement. At 0 two O are bonded, as a peroxide. The first starts lay within about 3.5 Å of the chosen O, and were followed wherever they relaxed to. The charge −1, which has one hole within 4.2 Å of the added O, was searched from their forms. A single hole counts as trapped if two atoms have at least 0.45 of its spin in r²SCAN, by Hirshfeld's moments. r²SCAN tends to spread a hole, and to distort the film too little about it. It may find none where a hybrid would, and the hybrids' single points may bind one too weakly. That, or a missed form, would make the correlation energy U too low. So a hole was also relaxed in HSE06 directly, with the metals pushed back from one O near the defect, and the spin set there. It began from r²SCAN's lowest minimum, or from the form with no hole, and r²SCAN's starts may include its result. In \"HSE06, relaxed\", levels and comparisons between sites take the lower of the two forms, unless that hole went over 4.2 Å away. Where it's over 0.1 eV the lower, those comparisons leave out the other methods' values that involve this charge, as a film's means always do. They leave out those values in every method where HSE06's hole didn't stay at the defect, and r²SCAN's lies over 0.2 eV above one that spread or went elsewhere. A formation energy has the Fermi level at the same method's conduction edge, counts O from ½O₂ at rest, and has Kumagai and Oba's correction for a charge's images. A level (q/q′) is the Fermi level at which those charges' lowest forms tie. Unless they say otherwise, levels are counted from the same method's conduction edge in the perfect cell, with its atoms at rest, so a positive one is in the band. The valence edge is that cell's highest filled level, and a level under it means that the holes would rather be in the band. Two charges' forms may lie at different places, and what is calculated from both then includes the energy of that move. The edges are from a 2×2×2 mesh through Γ. Electrons that spread over more than a quarter of the atoms are the band's, and give no value. Atoms' charges and spins, lengths and harmonic wavenumbers are r²SCAN's, the last with all but the defect's own atoms held. A free energy adds the ideal gases, those atoms' modes and an O₂'s spin states, less the chosen O's three modes for each O of the film that those atoms include or replace, and no other change in the film's vibrations or edges. To see whether the glass itself had relaxed, each of r²SCAN's forms was undone and relaxed, which can miss a gain. A form one hop away wasn't, and may include one. It's the end of a hop that was recorded, and others may end lower. In, Ga and Zn count as bonded to O, F or N within 2.65, 2.35 and 2.5 Å, and to Cl within 0.35 more. Two anions are bonded within 2.1 Å, or 2.3 with Cl. A metal's count of O leaves out an added O₂. Its bond to O is broken or made if it passes that length by 0.15 Å on both sides. Coordinates are in Å from the middle of the defect's anions, or from the O that has most of a lone hole, as are a form's distances to the chosen site and to other forms. The film's change leaves out any atom that is added or taken out, with its bonds.", "film's_making": "The film is modelled by 8 cubic, periodic and stoichiometric cells of 180 atoms, with no surface and no hydrogen of their own. A learned potential cooled each from a melt, at 10 K/ps from 1,900 to 700 K, at no pressure. r²SCAN relaxed the cells to zero pressure, though a cube keeps a shear stress of about 1 GPa, and aged them: it put a vacancy (neutral, and +2) or a proton at each O, or a hydride beside each metal atom, relaxed, undid that and relaxed again, and kept any form that was over 0.04 eV lower with no O–O or metal–metal bond. A wider search can still find lower ones. A sputtered or ALD film isn't made so, and its structure may differ.", "known_errors": "At 30 sites of ten such defects in three compositions, r²SCAN's search was repeated with up to twice the starts and other random shakes. Of their 55 forms, 51 kept their energy within 0.05 eV. The other four differed by 0.3 to 0.5 eV (20 to 35% of r²SCAN's mean gap), two each way, so a search can miss a lower form. In cells four times as large, relaxed again in r²SCAN at the lower cutoff and with no new search, 55 formation energies moved by 0.13 eV, and 39 levels by 0.12 (root mean squares; both about 9% of that gap). Those of charged added O, of two holes and of two trapped electrons moved by up to 0.5. At the same structures, 16 r²SCAN levels differed in VASP by 0.04 eV, and 47 formation energies by 0.08 (root mean squares; 3 and 6% of that gap). From each method's conduction edge, 27 two-electron levels of added O, and of N, F or Cl in an O's place, lay on average 0.60 eV higher in r²SCAN than in the RPA with G₀W₀'s edge, and 0.42 higher in HSE06 (20 and 14% of G₀W₀'s gap). DD-PBE0's and HISS's differed from the RPA's by 2 and 4% of it (root mean squares).", "lab_check": "No energy or level of this defect in an amorphous film was compared with a measurement, so those and their trends with composition are unchecked. We found no sound measured energy of a peroxide of In, Ga or Zn. In crystals, the enthalpies of making Li₂O₂, SrO₂ and BaO₂ from their metals' oxides and O₂ were compared with measured ones, at 298 K and with r²SCAN's harmonic modes. HSE06's were too high by 0.29 eV for each added O (a root mean square; 49% of their size), which misses our bar of 0.2 eV, DD-PBE0's by 49%, HISS's by 41% and r²SCAN's by 27%. HSE06's changes between metals were off by 17% of the measured changes, within our bar of 50%. HSE06's gap of amorphous InGaZnO₄ is 21% under measured ones, and DD-PBE0's and HISS's are 8 to 9% over.", "cell": {"atoms": "In24 Ga48 O108", "side_Å": 13.11, "film's_density_g/cm³": 5.82}, "site": "cell 7, site 105, an O that was chosen at random, apart from its cell's others", "cell's_gap_eV": {"r²SCAN": 1.77, "HSE06": 2.87, "DD-PBE0": 3.91, "HISS": 3.87, "HSE06, relaxed": 2.91}, "calculated_static_permittivity_in_the_correction": 12.8, "charges": [{"charge": "0", "starting_structures": "48", "it_is": "a peroxide ion", "bonds": ["O–O at 1.536 Å"], "its_anions": [{"atom": "O", "its_metals_(and_how_many_O_each_has)": "Ga at 1.82 Å (5 O)", "Bader_charge_e": -0.7}, {"atom": "O", "its_metals_(and_how_many_O_each_has)": "Ga at 1.81 Å (4 O), Ga at 2.22 Å (5 O)", "Bader_charge_e": -0.73}], "from_the_chosen_site_Å": 3.62, "film's_change": {"furthest_move": "O by 0.49 Å"}, "atoms_within_3.5_Å_xyz": "O -0.19 0.36 0.65; O 0.19 -0.36 -0.65; Ga -1.52 1.02 -0.41; Ga 1.69 -1.09 0.06; O -0.95 1.92 -1.93; O 1.09 -2.37 1.33; O -2.82 -0.17 -0.85; O 2.93 -0.01 0.86; O -2.26 2.54 0.44; O 2.65 -1.78 -1.35; O -1.70 -3.00 -0.55", "its_own_atoms'_wavenumbers_cm⁻¹": [831, 605, 584, 167, 140, 116], "highest_filled_Kohn–Sham_level,_where_it's_over_the_valence_edge_and_lies_at_the_defect,_from_the_conduction_edge_eV": {"r²SCAN": -1.14, "HSE06": -2.38, "DD-PBE0": -3.46, "HISS": -3.51, "HSE06, relaxed": -2.2}, "formation_energy_eV": {"r²SCAN": 1.05, "HSE06": 1.21, "DD-PBE0": 1.2, "HISS": 1.18, "HSE06, relaxed": 1.19}, "to_add_for_a_free_energy_eV": {"against": "0.2 bar of O₂"}}, {"charge": "−1", "starting_structures": "17, of which 13 trapped their charge on other atoms", "its_anions": [{"atom": "O", "its_metals_(and_how_many_O_each_has)": "Ga at 1.94 Å (5 O), Ga at 2.01 Å (5 O), In at 2.27 Å (6 O), In at 2.38 Å (6 O)", "Bader_charge_e": -1.15, "spin": 0.32}], "atoms_with_at_least_0.1_of_the_hole's_spin": [{"atom": "O", "its_metals_(and_how_many_O_each_has)": "Ga at 1.92 Å (5 O), In at 2.14 Å (6 O), In at 2.41 Å (6 O)", "Bader_charge_e": -0.97, "spin": 0.56, "is_the_defect's_own_atom": false}, {"atom": "O", "its_metals_(and_how_many_O_each_has)": "Ga at 1.94 Å (5 O), Ga at 2.01 Å (5 O), In at 2.27 Å (6 O), In at 2.38 Å (6 O)", "Bader_charge_e": -1.15, "spin": 0.32, "from_the_first_Å": 2.26, "is_the_defect's_own_atom": true}], "from_the_chosen_site_Å": 4.28, "film's_change": {"furthest_move": "O by 1.44 Å", "move_over_0.5_Å": "15 O, 2 In and 4 Ga", "bonds_broken": "7 In–O and 5 Ga–O", "bonds_made": "4 In–O and 5 Ga–O"}, "atoms_within_3.5_Å_xyz": "O 0.00 0.00 0.00; Ga 1.74 -0.85 -0.15; Ga -1.02 1.26 1.19; O -0.57 -0.33 2.16; In -1.73 -0.67 -1.30; In 0.63 1.84 -1.38; O 2.34 0.85 -0.69; O -1.20 1.20 -2.10; O -2.61 0.50 0.51; O 0.92 -2.45 -0.79; O -0.40 2.75 0.26; O -1.85 -2.33 0.01; O 2.44 -1.29 1.49; Ga -0.31 -3.26 0.32; In -2.65 -1.46 1.73", "formation_energy_eV": {"r²SCAN": -0.09, "HSE06": 0.07, "DD-PBE0": -0.41, "HISS": -0.51, "HSE06, relaxed": 0.03}, "the_hole_as_it_relaxed_in_HSE06_directly,_with_that_method's_lengths_and_spins": {"its_anions": [{"atom": "O", "its_metals_(and_how_many_O_each_has)": "Ga at 1.93 Å (5 O), Ga at 2.00 Å (5 O), In at 2.25 Å (6 O), In at 2.40 Å (6 O)", "spin": 0.29}], "atoms_with_at_least_0.1_of_the_hole's_spin": [{"atom": "O", "its_metals_(and_how_many_O_each_has)": "Ga at 1.92 Å (5 O), In at 2.14 Å (6 O), In at 2.47 Å (6 O)", "spin": 0.64, "is_the_defect's_own_atom": false}, {"atom": "O", "its_metals_(and_how_many_O_each_has)": "Ga at 1.93 Å (5 O), Ga at 2.00 Å (5 O), In at 2.25 Å (6 O), In at 2.40 Å (6 O)", "spin": 0.29, "from_the_first_Å": 2.23, "is_the_defect's_own_atom": true}], "from_the_chosen_site_Å": 4.27, "from_the_other_charges'_forms_Å": {"0": 5.3, "−2": 0.1}, "film's_change": {"furthest_move": "O by 1.42 Å", "move_over_0.5_Å": "14 O, 3 In and 4 Ga", "bonds_broken": "7 In–O and 5 Ga–O", "bonds_made": "4 In–O and 5 Ga–O"}, "formation_energy_eV": {"HSE06, relaxed": 0.03}}}, {"charge": "−2", "starting_structures": "39", "it_is": "an oxide ion", "its_anions": [{"atom": "O", "its_metals_(and_how_many_O_each_has)": "Ga at 1.90 Å (5 O), Ga at 2.00 Å (5 O), In at 2.19 Å (6 O), In at 2.23 Å (6 O)", "Bader_charge_e": -1.33}], "from_the_chosen_site_Å": 4.3, "film's_change": {"furthest_move": "O by 1.73 Å", "move_over_0.5_Å": "14 O, 2 In and 3 Ga", "bonds_broken": "7 In–O and 5 Ga–O", "bonds_made": "5 In–O and 4 Ga–O"}, "atoms_within_3.5_Å_xyz": "O 0.00 0.00 0.00; Ga 1.70 -0.84 -0.04; Ga -0.97 1.09 1.37; In -1.72 -0.67 -1.18; In 0.61 1.76 -1.22; O 2.40 0.85 -0.54; O -1.25 1.21 -2.00; O -0.78 -0.40 2.53; O -0.40 2.66 0.44; O -2.62 0.45 0.64; O 0.91 -2.50 -0.66; O -1.88 -2.35 0.13; O 2.37 -1.28 1.63; Ga -0.35 -3.29 0.43", "its_own_atoms'_wavenumbers_cm⁻¹": [612, 436, 408], "formation_energy_eV": {"r²SCAN": -1.57, "HSE06": -1.78, "DD-PBE0": -2.71, "HISS": -2.86, "HSE06, relaxed": -1.86}, "of_which_the_images'_correction_in_r²SCAN_eV": 0.22, "to_add_for_a_free_energy_eV": {"against": "0.2 bar of O₂"}}], "between_the_charges'_forms_in_r²SCAN_Å": {"0 and −1": 5.4, "0 and −2": 5.3, "−1 and −2": 0.1}, "levels_from_the_conduction_edge_eV": {"(0/−2)": {"r²SCAN": -1.31, "HSE06": -1.49, "DD-PBE0": -1.96, "HISS": -2.02, "HSE06, relaxed": -1.52}, "(0/−1)": {"r²SCAN": -1.14, "HSE06": -1.14, "DD-PBE0": -1.61, "HISS": -1.68, "HSE06, relaxed": -1.16}, "(−1/−2)": {"r²SCAN": -1.48, "HSE06": -1.85, "DD-PBE0": -2.31, "HISS": -2.35, "HSE06, relaxed": -1.89}}, "those_levels_over_the_valence_edge_eV": {"(0/−2)": {"r²SCAN": 0.46, "HSE06": 1.37, "DD-PBE0": 1.95, "HISS": 1.86, "HSE06, relaxed": 1.38}, "(0/−1)": {"r²SCAN": 0.63, "HSE06": 1.73, "DD-PBE0": 2.3, "HISS": 2.19, "HSE06, relaxed": 1.75}, "(−1/−2)": {"r²SCAN": 0.29, "HSE06": 1.01, "DD-PBE0": 1.6, "HISS": 1.52, "HSE06, relaxed": 1.02}}, "correlation_energy_U,_the_second_electron's_level_less_the_first's_eV": {"r²SCAN": -0.35, "HSE06": -0.71, "DD-PBE0": -0.7, "HISS": -0.67, "HSE06, relaxed": -0.74}, "stablest_of_these_charges_at_the_conduction_edge,_before_any_hop": {"r²SCAN": "−2", "HSE06": "−2", "DD-PBE0": "−2", "HISS": "−2", "HSE06, relaxed": "−2"}, "those_methods_agree_on_it": true, "notes": ["At charge −2, this is the form into which it settled while its hops were searched, 0.05 eV under the first search's lowest in r²SCAN.", "At charge −1, the film doesn't go back once the defect is undone, but in r²SCAN stays 0.42 eV over where it began.", "At charge −2, the film doesn't go back once the defect is undone, but in r²SCAN stays 0.42 eV over where it began.", "At charge −1, r²SCAN's search also reached a form that is 0.16 eV lower, but isn't counted, as it traps its charge on other atoms."], "note_on_the_runs": "A run of rough relaxations has up to four, with the time of all and the steps of the longest.", "run_times": ["rough r²SCAN relaxations of a search, in our DFT code, 51 runs (180 to 181 atoms): 128 to 1,918 s each on 4 vCPUs (AMD EPYC, AMD EPYC 9755, Intel Xeon).", "relaxations with a learned potential, and not DFT, 2 runs (181 atoms): 7 to 8 s each on one shared H100.", "r²SCAN relaxation and single point, in our DFT code, 9 runs (180 to 181 atoms): 156 to 626 s each on 8 vCPUs (AMD EPYC, AMD EPYC 9755).", "single points in HSE06, DD-PBE0, HISS, with the search for lower states, in our DFT code, 5 runs (181 atoms): 39 to 158 s each on one H100.", "HSE06 relaxation and single point, in our DFT code, 7 runs (181 atoms): 22 to 71 s each on one H100.", "r²SCAN force constants by finite differences, in our DFT code, 4 runs (180 to 181 atoms): 277 to 553 s each on 8 vCPUs (AMD EPYC, Intel Xeon).", "the molecule O₂ in each method, in our DFT code (2 atoms): 44 s on one H200.", "rough r²SCAN relaxations of a search, in our DFT code (180 atoms): 8 s on one H200.", "r²SCAN relaxation and single point, in our DFT code (180 atoms): 14 s on one H200.", "single points in HSE06, DD-PBE0, HISS, with the search for lower states, in our DFT code (180 atoms): 48 s on one H200.", "HSE06 relaxation and single point, in our DFT code (180 atoms): 20 s on one H200.", "single points in r²SCAN, HSE06, DD-PBE0, HISS, with the search for lower states, in our DFT code (180 atoms): 136 s on one H200.", "single points in HSE06, with the search for lower states, in our DFT code (180 atoms): 41 s on one H200."]}